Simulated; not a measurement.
{"property": "core-level binding energies and their shifts (XPS)", "surface": "hydroxylated monoclinic HfO₂(-111), with 2.3 terminal OH, 2.3 bridging OH and 2.3 H₂O per nm²", "species": "SiMe3Cl (chlorotrimethylsilane), adsorbed whole. Its Cl is bonded to 1 Hf of the surface. It accepts 1 hydrogen bond.", "structure_from": "r²SCAN+rVV10 in our DFT code relaxed it, after a search with a learned potential. It's the lowest structure found in which the adsorbate stays whole, and its reactions, which may lead lower, weren't searched for. In that functional it lies at -0.68 eV from the clean slab and the free adsorbate.", "series": ["Core levels after adsorption of trimethylsilyl compounds, Me3SiX, on hydroxylated monoclinic HfO₂(-111), with 2.3 terminal OH, 2.3 bridging OH and 2.3 H₂O per nm², changing the group X", "Core levels after adsorption of the methylchlorosilanes on hydroxylated monoclinic HfO₂(-111), with 2.3 terminal OH, 2.3 bridging OH and 2.3 H₂O per nm², changing the number of Cl", "Core levels after adsorption of SiMe3Cl on monoclinic HfO₂(-111), changing how the surface is ended"], "slab": "The slab was cut from the bulk crystal, with 3 trilayers, of which the lowest is held. Water was partly split on it, at places that were sought with the learned potential PET-MAD and ranked in r²SCAN+rVV10. Its back has the same ending, which is held too. Here its cell has 33 H, 84 O, 36 Hf, Si, 3 C and Cl in all, on 1.31 nm², which makes 0.76 of the added species per nm².", "definition": "A binding energy is the energy that takes one electron out of that atom's core shell, with the other electrons relaxed and the nuclei held, as in the main line of an X-ray photoelectron spectrum (XPS). It counts from the clean face's vacuum level, with the substrate's own lines held where they are on the clean face, as spectra are aligned in practice. A measured spectrum counts from the sample's Fermi level, and so lies several eV lower, so it's the distances between the lines here, the substrate's included, that compare with one. A shift is this line less the other, so that a positive one is a higher binding energy. Its initial-state part is the change in the depth of the shell's Kohn–Sham level without a hole, and its final-state part is the rest, which is negative where the hole is better screened. Satellites, multiplets and vibrations are left out.", "method": "Plane-wave PAW DFT in VASP 6.6.1, in r²SCAN, HSE06 and PBEsol, all on that one structure, with a cutoff of 450 eV, real-space projectors, Gaussian smearing of 0.05 eV, the Γ point, and the Coulomb kernel cut off across the vacuum. The PAW files are H, O, Hf_sv_GW, Si_GW, C and Cl_GW. Each energy is the difference of two self-consistent total energies, with and without the hole (ΔSCF). The hole is spherical and has no spin, and the rest of the core is frozen. The runs have no spin. The electron leaves the slab. Our own classical correction turns the thin slab, with a hole in every cell, into a thick solid with one hole. It treats the hole as a charge in a layered dielectric (after Komsa and Pasquarello, Phys. Rev. Lett. 110, 095505, 2013), whose permittivity is the slab's own answer to a field in r²SCAN. With a hole the bands' fillings are held, with few or no empty bands, so VASP's warnings of too few bands and of their order are expected. The energy is minimised until a step gains under 3 meV, or for at most 16 steps (twice, if those still gain over 30), in PBEsol from the ground state's orbitals, and then in each other functional from the last one's. That aims at the state which grows out of the ground state, though where the hole pulls an empty level down, electrons can drift into it. Charges are Bader's, from critic2, and count the hole's own. They're only a rough guide to a shift, since a hole makes its atom's basin swell, and the border between two atoms of one element moves easily. So a species' gain of Bader electrons overstates what the hole draws from the slab, most of all where its atom is bonded to the surface. A bond here is a distance within about 0.4 Å of the sum of two covalent radii.", "scale": "The calculation gives only differences, so each functional is made to match one measured line of each element, which no shift depends on: Si 2p3/2 at 107.1 eV in SiH4 gas (our estimate from the 107.3 eV that Ozaki et al., 2016 give for Si 2p, which we take for the doublet's centre); Cl 2p3/2 at 207.39 eV in HCl gas (as given by Beach, 1985); C 1s at 290.84 eV in CH4 gas (as given by Wang and Chong, 2025); Hf 4f7/2 at 14.2 eV from the Fermi level in hafnium (as given by the X-Ray Data Booklet), with HSE06 made to match r²SCAN on HfCl4 gas instead; O 1s at 539.9 eV in H2O gas (as given by Ozaki et al., 2016). ", "known_errors": "Our lab check was on OH, water and small molecules on oxides, half of them on TiO₂. r²SCAN missed 14 measured shifts between two lines of one element in one sample by 0.30 eV on average, or 11% of their mean size (HSE06 by 0.31 eV and PBEsol by 0.29 eV), and by 1.1 at most, and had the right sign in 14 of the 14 of 0.2 eV or more. It missed 4 distances between lines of unlike elements by 0.34 eV on average, or 0.16% (HSE06 by 0.26 eV and PBEsol by 0.53 eV), and by 0.5 at most. That met our own marks. It had no case like this one, with such a species on this sort of substrate, so these values' errors may be larger. A transition metal's own line in a compound is less sure: r²SCAN missed 6 measured shifts of Ti, Cr, Fe and Co between gases by 0.45 eV on average, or 18% (HSE06 by 0.30 eV). The scale of Hf is set in a metallic crystal, and carries over to other materials less well. On such scales r²SCAN's binding energies of gases were off from measurements by -0.1 to +0.1 eV for Sn, -1.2 to -0.3 eV for Ti, -1.1 to -0.3 eV for Cr, +0.3 to +0.4 eV for Fe and +0.2 to +0.9 eV for Co (at most 0.3%), and no other element was tested. A distance between such a line and another element's has that error too, and shifts between like compounds should be surer. On the molecules by which we chose the PAW files, r²SCAN's shifts differed on average from those of all-electron PySCF, whose whole core relaxes, by 0.18 eV for Si (7%; 6 molecules; 0.11 eV in the final-state part alone), 0.09 eV for Cl (3%; 7 molecules; 0.03 eV in the final-state part alone), 0.05 eV for C (1%; 10 molecules; 0.03 eV in the final-state part alone), 0.04 eV for Hf (2%; 3 molecules; 0.25 eV in the final-state part alone) and 0.03 eV for O (2%; 8 molecules; 0.05 eV in the final-state part alone). In tests on a few insulators and semiconductors, a line moved by 0.03 eV on average and 0.16 at most with the holes twice as far apart, at the same coverage (21 holes, in PBEsol); by 0.03 eV on average and 0.10 at most with a thicker slab (9 holes, in PBEsol); by 0.01 eV on average and 0.08 at most with a finer k-mesh (15 holes, in PBEsol); by 0.03 eV on average and 0.13 at most with a cutoff of 600 eV and exact projectors (9 holes, in r²SCAN). Between our thin slabs of one compound, the distance of the substrate's own lines from each other varies by up to about 0.4 eV (0.7 in SrTiO₃). No shift of a surface species from a free molecule was checked against measurements, and such a one also has the error of the face's vacuum level. The lines are for this coverage, and include the field of the species in the other cells. In three PBEsol tests outside metals, a quarter of the coverage moved a line by 0.14 to 0.37 eV, or 14 to 27% of the species' change to the vacuum level. A line also depends on its structure: bonds 0.02 Å shorter moved one molecule's Hf 4f by 0.22 eV.", "substrate": {"about": "Its own lines are of a hole on one atom near the clean slab's middle, which is only 5 Å under its outermost atoms, moved by their initial-state shifts to the mean of that element's atoms there.", "binding_energy_eV": {"Hf 4f7/2": {"r²SCAN": 20.85, "HSE06": 20.83, "PBEsol": 20.5}, "O 1s": {"r²SCAN": 534.74, "HSE06": 534.72, "PBEsol": 534.89}}, "standard_deviation_of_those_atoms'_levels_in_r²SCAN_eV": {"Hf": 0.04, "O": 0.27}, "electronic_permittivity_in_the_slab's_middle_in_r²SCAN": 4.5, "change_of_the_vacuum_level_from_the_clean_face's_in_r²SCAN_eV": -0.6}, "lines": [{"line": "Si 2p3/2", "atom": "Si1", "which_is": "Si in SiMe3Cl, bonded to 3 C and Cl", "atoms_like_it_with_itself": 1, "bond_lengths_ang": {"C": [1.85, 1.85, 1.86], "Cl": [2.12]}, "height_over_the_clean_face's_outermost_heavy_atom_ang": 2.5, "binding_energy_eV": {"r²SCAN": 106.55, "HSE06": 106.61, "PBEsol": 106.46}, "shifts": [{"from": "free SiMe3Cl's Si bonded to 3 C and Cl", "eV": {"r²SCAN": -0.37, "HSE06": -0.34, "PBEsol": -0.43}, "initial-state_part_in_r²SCAN_eV": 0.6, "final-state_part_in_r²SCAN_eV": -0.97}], "in_r²SCAN": {"bader_charge_without_and_with_the_hole_e": [2.79, 1.88], "species'_gain_of_bader_electrons_with_the_hole": 0.09, "correction_for_the_hole's_images_already_included_eV": 3.07}}, {"line": "Cl 2p3/2", "atom": "Cl2", "which_is": "Cl in SiMe3Cl, bonded to Si, and to Hf of the surface", "atoms_like_it_with_itself": 1, "bond_lengths_ang": {"Si": [2.12], "surface Hf": [3.06]}, "hydrogen_bonds": ["accepted from O, 2.56 Å from the H"], "height_over_the_clean_face's_outermost_heavy_atom_ang": 1.0, "binding_energy_eV": {"r²SCAN": 205.0, "HSE06": 204.98, "PBEsol": 204.93}, "shifts": [{"from": "free SiMe3Cl's Cl bonded to Si", "eV": {"r²SCAN": -0.33, "HSE06": -0.32, "PBEsol": -0.4}, "initial-state_part_in_r²SCAN_eV": 0.98, "final-state_part_in_r²SCAN_eV": -1.31}], "in_r²SCAN": {"bader_charge_without_and_with_the_hole_e": [-0.78, -0.03], "species'_gain_of_bader_electrons_with_the_hole": 0.1, "correction_for_the_hole's_images_already_included_eV": 2.91}}, {"line": "C 1s", "atom": "C3", "which_is": "C in SiMe3Cl, bonded to 3 H and Si", "atoms_like_it_with_itself": 3, "bond_lengths_ang": {"H": [1.09, 1.09, 1.09], "Si": [1.85]}, "height_over_the_clean_face's_outermost_heavy_atom_ang": 3.1, "binding_energy_eV": {"r²SCAN": 289.73, "HSE06": 289.78, "PBEsol": 289.72}, "shifts": [{"from": "free SiMe3Cl's C bonded to 3 H and Si", "eV": {"r²SCAN": -0.42, "HSE06": -0.39, "PBEsol": -0.47}, "initial-state_part_in_r²SCAN_eV": 0.44, "final-state_part_in_r²SCAN_eV": -0.86}], "in_r²SCAN": {"bader_charge_without_and_with_the_hole_e": [-0.73, -1.39], "species'_gain_of_bader_electrons_with_the_hole": 0.06, "range_of_the_like_atoms'_initial-state_shifts_from_this_one_eV": [-0.17, 0.11], "correction_for_the_hole's_images_already_included_eV": 3.16}}, {"line": "Hf 4f7/2", "atom": "Hf4", "which_is": "surface Hf bonded to 6 O, and to Cl of the species", "atoms_like_it_with_itself": 1, "bond_lengths_ang": {"O": [2.01, 2.05, 2.12, 2.15, 2.18, 2.19], "species Cl": [3.06]}, "height_over_the_clean_face's_outermost_heavy_atom_ang": -2.0, "binding_energy_eV": {"r²SCAN": 21.17, "HSE06": 21.18, "PBEsol": 20.8}, "shifts": [{"from": "the substrate's own line", "eV": {"r²SCAN": 0.32, "HSE06": 0.35, "PBEsol": 0.3}, "initial-state_part_in_r²SCAN_eV": 0.23, "final-state_part_in_r²SCAN_eV": 0.09}], "in_r²SCAN": {"bader_charge_without_and_with_the_hole_e": [2.65, 2.79], "correction_for_the_hole's_images_already_included_eV": 2.47}}], "agreement_of_the_functionals": {"shifts_whose_sign_they_agree_on": 4, "shifts_whose_sign_they_disagree_on": 0, "their_mean_span": "0.08 eV, or 22% of the shifts' mean size"}, "clean_face's_top_atoms'_binding_energies_in_r²SCAN_eV": ["Hf bonded to 6 O, 2.1 Å deep: 21.13", "Hf bonded to 7 O, 2.6 Å deep: 21.05"], "structure": {"about": "In Å, with z along the outward normal. The atoms with lines are numbered, and the rest of the species and the slab's nearest atoms follow.", "cell_ang": [[11.87, 0.0, 0.0], [-4.945, 11.033, 0.0], [0.0, 0.0, 26.0]], "atoms": ["Si1 0.00 0.00 0.00", "Cl2 0.40 -1.45 -1.50", "C3 1.66 0.57 0.60", "Hf4 0.96 -1.19 -4.49", "C -0.94 -0.94 1.30", "H -1.19 -0.28 2.13", "H -1.88 -1.33 0.89", "H -0.36 -1.78 1.69", "C -1.01 1.34 -0.77", "H -1.24 2.11 -0.02", "H -0.46 1.80 -1.59", "H -1.95 0.95 -1.17", "H 2.23 1.00 -0.22", "H 1.54 1.33 1.38", "H 2.23 -0.26 1.02", "O 1.98 -2.03 -6.00", "O 2.24 0.40 -4.69", "O -0.79 -1.14 -5.69", "O 0.01 -3.10 -4.20", "O 2.67 -2.08 -3.47", "O -0.15 0.64 -4.02", "H -2.47 2.35 -3.03", "H 2.66 1.71 -2.47", "O 1.83 2.29 -2.50", "H -1.57 -2.89 -2.25", "O -2.99 1.64 -3.45", "H 3.17 -1.42 -2.96", "H -0.89 4.39 -2.27", "H -4.11 -0.54 -2.43", "O 3.93 0.80 -2.78", "H 1.46 -4.23 -2.37", "H 2.16 3.20 -2.45", "O -1.70 4.38 -2.80", "H 4.74 0.81 -2.25", "Hf 3.72 -3.00 -5.13", "Hf -2.03 -2.73 -4.85", "O -2.36 -2.96 -2.80", "Hf 1.10 2.21 -4.69", "Hf -1.88 0.69 -5.13"]}, "run_times": ["the ground state of a slab in VASP, in PBEsol and then r²SCAN and then HSE06, with its answer to a field (158 atoms): 3,641 s on 16 vCPUs (AMD EPYC).", "a core hole of a slab in VASP, in PBEsol and then r²SCAN and then HSE06, 4 runs (158 atoms): 2,329 to 2,805 s each on 16 vCPUs (AMD EPYC, Intel Xeon)."]}